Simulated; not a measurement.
{"formula": "Cu3SbSe3", "space_group": "Pnma", "property": "the gap in a hybrid made for molecules, with unscreened exchange at long range", "method": {"name": "a long-range corrected hybrid, starting from the crystal as relaxed in r²SCAN", "program": "dft", "settings": {"hybrid": "CAM-B3LYP"}, "run_in": "CAM-B3LYP", "as_run": ["The DFT code calculated the crystal as relaxed in r²SCAN, with no atom moved, in CAM-B3LYP, which has 19% exact exchange at short range and 65% at long range, with parameters fitted to molecules."], "in_general": "CAM-B3LYP (Yanai et al., 2004) and LC-ωPBE (Vydrov and Scuseria, 2006) lack a crystal's screening. Spin–orbit coupling and zero-point motion are left out. Allowing for those, in our tests CAM-B3LYP's gaps were 1 to 3 eV too wide in semiconductors and main-group oxides, and LC-ωPBE's 4 to 5, reaching 5 and 7 with partly filled d shells. CAM-B3LYP was within about 1 eV in alkali halides and alkaline-earth fluorides. The DFT code gives the levels and the moments. Our own scripts find the band edges, taking levels between the k-mesh's points from a like hybrid of shorter range."}, "notes": ["The DFT code calculated the crystal as relaxed in r²SCAN, with no atom moved, in CAM-B3LYP, which has 19% exact exchange at short range and 65% at long range, with parameters fitted to molecules."], "structure": {"cell": {"a": 8.017, "b": 10.604, "c": 6.829}, "sites": [["Cu", "4c", 0.209, 0.25, 0.0532], ["Cu", "8d", 0.1034, 0.0508, 0.2269], ["Sb", "4c", 0.2472, 0.25, 0.6165], ["Se", "4c", 0.0089, 0.25, 0.3555], ["Se", "8d", 0.1576, 0.0598, 0.8449]], "relaxed_in": "r²SCAN", "starting_structure": "a measured one from the Crystallography Open Database"}, "values": {"band_gap_by_CAM-B3LYP_in_eV": 3.82}, "notes_on_the_results": {"notes": ["Band gap (CAM-B3LYP): 3.82 eV, indirect, from Γ to a point near k = (0, 0.23, 0.27). At their nearest, the two edges' k-points lie 0.28 Å⁻¹ apart. The least direct gap is 4.03 eV, at a point near k = (0.16, 0, 0). r²SCAN's own gap is 0.73 eV, from Γ to the zone-boundary point k = (0, 0.5, 0.5), and its least direct gap is 0.89 eV. Here k is in the reciprocal axes of the conventional cell."]}, "run_times": {"this_calculation": ["CAM-B3LYP single point (28 atoms, 36 k-points): 11 min on 32 vCPUs (AMD EPYC).", "The DFT code, double-range-separated hybrid single point with band energies (28 atoms, 36 k-points, bands at 8 k-points): 14 min on 32 vCPUs (Intel Xeon).", "Together these used 13 vCPU-hours."]}}